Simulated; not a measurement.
{"subject": "A step of wet etching: the Si–N bond of Si(NH₂)₂F–N(SiH₃)₂, attacked in water by H₃PO₄ with H₃O⁺, with 3 further water molecules", "context": "The cluster is a free molecule that stands for one site of silicon nitride, with no lattice to hold it. The etchant is met in hot phosphoric acid. Clusters and etchants are crossed systematically, so this needn't be a workable etch, and one step's rate isn't a film's etch rate.", "cluster_smiles": "N[Si:1](N)(F)[N:2]([SiH3])[SiH3]", "etchant_smiles": "[OH:3]P(O)(O)=O.[OH3+]", "numbered_atoms": "1 is the centre, 2 leaves it, and 3 or an atom like it attacks. Protons on N, O, S and halogens are free to move, so the names are of the starting forms.", "total_charge": 1, "method": {"search": "A learned potential (OrbMol-v2), with a correction for the solvent that we fitted to DFT, searched at random for the complexes, intermediates and saddles, with protons passing directly or by way of the other molecules. It kept only paths on which the named etchant breaks the named bond, though a water may bind the centre too, and which leave the cluster's other bonds whole. So an attack by another of the molecules, on another bond or on a capping group may be faster. Most of that search ran on a quicker network that we taught to copy the potential, which then refined the lowest. All structures are closed shells, so no path by way of radicals, or of the solid's own electrons and holes, was searched.", "structures_and_vibrations": "B3LYP-D4 in PySCF, in a C-PCM continuum of water with SMD's radii (but at least 2 Å for metals), then converged the lowest candidates, followed each saddle downhill to both its ends by relaxations in short steps, and gave the vibrations, by differences of its forces. Its basis is def2-SVP on H to F, and def2-TZVP on heavier atoms without the main groups' f functions, with diffuse functions on N, chalcogens and halogens. Every structure, vibration and energy here is from DFT or beyond. ", "energies": "Final energies are single points by PySCF, in the def2-TZVPD basis with density fitting, in SMD's continuum of water at 25 °C, with SMD18's radii for Br and I and at least 2 Å for each metal. Elements past Kr have def2's scalar-relativistic core potentials, and there is no other relativity, no spin–orbit coupling and no counterpoise correction. The second continuum is C-PCM, with 1.2 times the van der Waals radii (1.32 Å for H, and at least 2.4 Å for metals) and no surface tensions. The values in a vacuum are on the same structures. There most ions with two or more negative charges don't bind their last electrons, which only the basis holds in. CCSD(T) is a composite estimate of its basis limit in a vacuum, with ωB97M-V's solvation energy added: Hartree–Fock in quadruple zeta, MP2's correlation extrapolated from triple and quadruple zeta (both by PySCF), and Psi4's DLPNO-CCSD(T) less its local MP2 in triple zeta, with its normal cut-offs, but for a tight one on pairs and looser ones on triples. The bases are jun-cc-pV(n+d)Z for H, B to F and Al to Cl, cc-pwCVnZ for the d block, and aug-cc-pwCVnZ less its highest diffuse shell for the heavier p block, with core potentials from Cu on. The d block's outer cores and the heavier p block's d shells are correlated, and other cores are frozen. On 14 small reactions of ours, the local approximation was 0.014 eV (0.6% of their mean size) from canonical CCSD(T) on average, and at most 0.04 eV (3%), and bound every complex a little too weakly.", "charges_and_bond_orders": "Charges, Wiberg's bond orders (both in intrinsic atomic orbitals) and frontier levels are ωB97M-V's in SMD. Atoms are numbered by their lines in that point's own structure, and angles are in degrees.", "free_energies": "A free energy adds to each method's energy the zero-point and thermal terms of a rigid rotor and harmonic oscillator, with Grimme's free-rotor entropy for soft modes, at 1 mol/L. Each state is the lowest arrangement that was found for it, with no symmetry number or entropy of conformers, so values are for one bond. Changes of conformer and of hydrogen bonds, the moves of protons away from an intermediate's centre or within the reactants' and products' complexes, and a metal's uptake of water are all taken to be fast.", "barriers_and_rates": "The barrier is the largest rise in free energy along the path, from the separate reactants, their complex, or any intermediate that is reached before that rise's top. B3LYP-D4, with estimated thermal terms, judges which minima off the path are so reached. But where such a minimum seemed deep enough to raise the barrier, and its way in lay within about 30 kJ/mol of that top, ωB97M-V at 25 °C settles it for all methods. Every method's barrier is along the path that is lowest by ωB97M-V, which needn't be its own lowest. Rates are Eyring's, with no tunnelling or recrossing. The continuum is that of pure water at 25 °C at every temperature, which is a rough stand-in for a hot or concentrated bath, and its own entropy is counted in the energy. Bringing molecules together costs a gas's entropy here, so a barrier from the separate reactants probably grows too fast with temperature, by roughly 15 kJ/mol in 100 K, and these rates give no reliable activation energy."}, "known_errors": "These calculations missed their check against measurements, in every method. On 31 measured rates of molecules in water, ωB97M-V's barriers are 13 kJ/mol (17%) off on average, which is over a hundredfold in rate. It orders 49 of 53 clearly different pairs of molecules' rates rightly, but its differences are about as far off as the measured ones are large. Against 19 etch rates of Si, Ge and their compounds, each taken as one site's barrier, it's 27 kJ/mol (30%) off, and orders only 16 of 21 clear pairs rightly, so it doesn't predict selectivities. Its 22 activation energies are 30 kJ/mol (51%) too low on average. No molecule tested an oxidation, fluoride's attack on Si, or any bond of Si or Ge but Si–O, and nothing tested HfO₂, ZrO₂, a low-k film or any III–V compound but AlN. For Si–N bonds, ωB97M-V's barriers are 38 kJ/mol (40%) too low on average against six etch rates of silicon nitride, and they wrongly make it faster than silica in dilute HF. In our own tests, three new searches in place of the one, with an earlier and less thorough way of following them up, moved 102 barriers by 4 kJ/mol (6%) on average, 13 of them by over 10, and by at most 26. Converging and vibrating the structures again in a triple-zeta basis on every atom moved 21 smaller cases' barriers by 1.2 kJ/mol (1.4%) on average, and by at most 4. The forces leave out the grid's response. Adding it, on a finer grid, moved 34 structures' free energies by 0.3 kJ/mol on average (0.4% of a typical barrier), and by at most 3.", "separate_reactants": {"about": "The zero of every level is the cluster alone at 1 mol/L, and the etchant together with its waters at 1 mol/L, each in the continuum. That leaves out the coming together of H₃PO₄ and H₃O⁺ from a dilute bath, whose free energy is +10 kJ/mol by ωB97M-V at 1 mol/L, from three waters round each. The etchant's waters are arranged as in a further search, for forms with fewer hydrogen bonds, whose softer vibrations lower the free energy. ", "cluster": {"centre": "Si2", "centre's_charge": 1.84, "centre's_neighbours": [{"atoms": "Si2–N5", "group": "N(Si)(Si), which leaves", "length_ang": 1.726, "bond_order": 0.73, "charge": -1.35, "hydrogen_bonds_accepted": 0}, {"atoms": "Si2–N1", "group": "NH₂", "length_ang": 1.691, "bond_order": 0.86, "charge": -1.05, "hydrogen_bonds_accepted": 0, "angle_from_the_leaving_atom": 110}, {"atoms": "Si2–N3", "group": "NH₂", "length_ang": 1.693, "bond_order": 0.84, "charge": -1.05, "hydrogen_bonds_accepted": 0, "angle_from_the_leaving_atom": 114}, {"atoms": "Si2–F4", "group": "F", "length_ang": 1.635, "bond_order": 0.59, "charge": -0.6, "hydrogen_bonds_accepted": 0, "angle_from_the_leaving_atom": 105}], "highest_filled_eV": -9.844, "lowest_empty_eV": 0.848}, "etchant_with_its_waters": {"molecules": "H₄PO₄⁺ + 4 H₂O", "highest_filled_eV": -12.009, "imaginary_modes_counted_as_real_per_cm": ["22i"]}}, "mechanism": "associative: the centre takes a new group, and the bond breaks afterwards", "lowest_path_found": [{"point": "the reactants' complex", "molecules": "Si₃H₁₁N₃F⁺ + H₃PO₄ + 4 H₂O", "free_energy_at_25_C_kJ_per_mol": {"ωB97M-V": 1.1, "PBE0-D3(BJ)": -6.0, "r²SCAN-D4": 0.2, "LC-ωPBE-D3(BJ)": -0.4, "ωB97M-V in C-PCM": 4.5}, "energy_without_thermal_terms_by_ωB97M-V_kJ_per_mol": -88.8, "centre": "Si2", "centre's_charge": 1.88, "centre's_neighbours": [{"atoms": "Si2–N5", "group": "N(Si)(Si), which leaves", "length_ang": 1.692, "bond_order": 0.83, "charge": -1.33, "hydrogen_bonds_accepted": 0}, {"atoms": "Si2–N1", "group": "NH₂", "length_ang": 1.672, "bond_order": 0.9, "charge": -1.05, "hydrogen_bonds_accepted": 0, "angle_from_the_leaving_atom": 112}, {"atoms": "Si2–N3", "group": "NH₃", "length_ang": 1.814, "bond_order": 0.58, "charge": -0.82, "hydrogen_bonds_accepted": 0, "angle_from_the_leaving_atom": 109}, {"atoms": "Si2–F4", "group": "F", "length_ang": 1.61, "bond_order": 0.64, "charge": -0.57, "hydrogen_bonds_accepted": 0, "angle_from_the_leaving_atom": 114}]}, {"point": "held point 1", "what": "No clearly lower saddle was found for this part, in which Si2–O8 forms. So B3LYP-D4 held that bond at a series of lengths, and relaxed each structure from its neighbour, starting from an arrangement that the learned potential had searched for. This is that scan's highest point.", "scan's_lengths_ang": [1.84, 1.87, 2.02, 2.19, 2.36, 2.52], "scan's_B3LYP-D4_energies_above_a_minimum_with_the_bond_whole_kJ_per_mol": [0.1, 0.4, 7.0, 21.9, 28.7, 29.2], "free_energy_at_25_C_kJ_per_mol": {"ωB97M-V": 4.2, "PBE0-D3(BJ)": 2.5, "r²SCAN-D4": 2.0, "LC-ωPBE-D3(BJ)": 3.4, "ωB97M-V in C-PCM": 17.1}, "energy_without_thermal_terms_by_ωB97M-V_kJ_per_mol": -97.8, "centre": "Si2", "centre's_charge": 1.86, "centre's_neighbours": [{"atoms": "Si2–N5", "group": "N(Si)(Si), which leaves", "length_ang": 1.692, "bond_order": 0.83, "charge": -1.33, "hydrogen_bonds_accepted": 0}, {"atoms": "Si2–N1", "group": "NH₂", "length_ang": 1.695, "bond_order": 0.86, "charge": -1.0, "hydrogen_bonds_accepted": 1, "angle_from_the_leaving_atom": 125}, {"atoms": "Si2–N3", "group": "NH₃", "length_ang": 1.839, "bond_order": 0.56, "charge": -0.77, "hydrogen_bonds_accepted": 0, "angle_from_the_leaving_atom": 114}, {"atoms": "Si2–F4", "group": "F", "length_ang": 1.628, "bond_order": 0.6, "charge": -0.59, "hydrogen_bonds_accepted": 0, "angle_from_the_leaving_atom": 105}, {"atoms": "Si2–O8", "group": "O(P)", "length_ang": 2.52, "bond_order": 0.12, "charge": -1.01, "hydrogen_bonds_accepted": 1, "angle_from_the_leaving_atom": 80}]}, {"point": "intermediate 1", "what": "an adduct", "molecules": "Si₃H₁₄PN₃O₄F⁺ + 4 H₂O", "free_energy_at_25_C_kJ_per_mol": {"ωB97M-V": -22.5, "PBE0-D3(BJ)": -28.1, "r²SCAN-D4": -27.3, "LC-ωPBE-D3(BJ)": -27.3, "ωB97M-V in C-PCM": -11.3}, "energy_without_thermal_terms_by_ωB97M-V_kJ_per_mol": -127.0, "centre": "Si2", "centre's_charge": 1.81, "centre's_neighbours": [{"atoms": "Si2–N5", "group": "N(Si)(Si), which leaves", "length_ang": 1.734, "bond_order": 0.76, "charge": -1.32, "hydrogen_bonds_accepted": 0}, {"atoms": "Si2–N1", "group": "NH₂", "length_ang": 1.727, "bond_order": 0.81, "charge": -0.99, "hydrogen_bonds_accepted": 1, "angle_from_the_leaving_atom": 129}, {"atoms": "Si2–N3", "group": "NH₃", "length_ang": 1.867, "bond_order": 0.53, "charge": -0.78, "hydrogen_bonds_accepted": 0, "angle_from_the_leaving_atom": 114}, {"atoms": "Si2–F4", "group": "F", "length_ang": 1.707, "bond_order": 0.49, "charge": -0.63, "hydrogen_bonds_accepted": 0, "angle_from_the_leaving_atom": 93}, {"atoms": "Si2–O8", "group": "O(P)", "length_ang": 1.841, "bond_order": 0.44, "charge": -0.96, "hydrogen_bonds_accepted": 0, "angle_from_the_leaving_atom": 90}]}, {"point": "saddle 1", "what": "Between the two ends of its descents, H18 moves from O14 to N1.", "unstable_mode_per_cm": "658i", "that_mode_mostly_changes": ["N1–H18", "O14–H18"], "free_energy_at_25_C_kJ_per_mol": {"ωB97M-V": -21.0, "PBE0-D3(BJ)": -29.8, "r²SCAN-D4": -26.5, "LC-ωPBE-D3(BJ)": -29.7, "ωB97M-V in C-PCM": -7.7}, "energy_without_thermal_terms_by_ωB97M-V_kJ_per_mol": -119.7, "centre": "Si2", "centre's_charge": 1.83, "centre's_neighbours": [{"atoms": "Si2–N5", "group": "N(Si)(Si), which leaves", "length_ang": 1.728, "bond_order": 0.79, "charge": -1.31, "hydrogen_bonds_accepted": 0}, {"atoms": "Si2–N1", "group": "NH₂", "length_ang": 1.774, "bond_order": 0.69, "charge": -0.91, "hydrogen_bonds_accepted": 1, "angle_from_the_leaving_atom": 124}, {"atoms": "Si2–N3", "group": "NH₃", "length_ang": 1.865, "bond_order": 0.54, "charge": -0.78, "hydrogen_bonds_accepted": 0, "angle_from_the_leaving_atom": 117}, {"atoms": "Si2–F4", "group": "F", "length_ang": 1.707, "bond_order": 0.49, "charge": -0.62, "hydrogen_bonds_accepted": 0, "angle_from_the_leaving_atom": 93}, {"atoms": "Si2–O11", "group": "O(P)", "length_ang": 1.789, "bond_order": 0.48, "charge": -0.97, "hydrogen_bonds_accepted": 0, "angle_from_the_leaving_atom": 91}], "other_changing_bonds": [{"atoms": "N1–H18", "length_ang": 1.37, "bond_order": 0.36}, {"atoms": "O14–H18", "length_ang": 1.156, "bond_order": 0.48}]}, {"point": "intermediate 2", "what": "an adduct", "molecules": "Si₃H₁₄PN₃O₄F⁺ + 4 H₂O", "free_energy_at_25_C_kJ_per_mol": {"ωB97M-V": -56.1, "PBE0-D3(BJ)": -63.2, "r²SCAN-D4": -62.3, "LC-ωPBE-D3(BJ)": -62.7, "ωB97M-V in C-PCM": -46.5}, "energy_without_thermal_terms_by_ωB97M-V_kJ_per_mol": -167.1, "centre": "Si2", "centre's_charge": 1.86, "centre's_neighbours": [{"atoms": "Si2–N5", "group": "N(Si)(Si), which leaves", "length_ang": 1.718, "bond_order": 0.75, "charge": -1.35, "hydrogen_bonds_accepted": 0}, {"atoms": "Si2–N1", "group": "NH₃", "length_ang": 1.926, "bond_order": 0.48, "charge": -0.76, "hydrogen_bonds_accepted": 0, "angle_from_the_leaving_atom": 97}, {"atoms": "Si2–N3", "group": "NH₃", "length_ang": 1.939, "bond_order": 0.47, "charge": -0.75, "hydrogen_bonds_accepted": 0, "angle_from_the_leaving_atom": 96}, {"atoms": "Si2–F4", "group": "F", "length_ang": 1.632, "bond_order": 0.61, "charge": -0.58, "hydrogen_bonds_accepted": 0, "angle_from_the_leaving_atom": 119}, {"atoms": "Si2–O12", "group": "O(P)", "length_ang": 1.668, "bond_order": 0.65, "charge": -0.96, "hydrogen_bonds_accepted": 0, "angle_from_the_leaving_atom": 111}]}, {"point": "held point 2", "what": "No lower saddle was found for this part, in which Si2–O13 forms. In its place this is the structure relaxed with Si2–O13 held apart, from which DFT falls to the bonded side when it's let go.", "force_left_on_that_bond_eV_per_ang": 0.01, "free_energy_at_25_C_kJ_per_mol": {"ωB97M-V": -50.3, "PBE0-D3(BJ)": -52.8, "r²SCAN-D4": -49.6, "LC-ωPBE-D3(BJ)": -55.9, "ωB97M-V in C-PCM": -41.3}, "energy_without_thermal_terms_by_ωB97M-V_kJ_per_mol": -155.4, "centre": "Si2", "centre's_charge": 1.85, "centre's_neighbours": [{"atoms": "Si2–N5", "group": "N(Si)(Si), which leaves", "length_ang": 1.717, "bond_order": 0.76, "charge": -1.33, "hydrogen_bonds_accepted": 0}, {"atoms": "Si2–N1", "group": "NH₃", "length_ang": 1.91, "bond_order": 0.51, "charge": -0.76, "hydrogen_bonds_accepted": 0, "angle_from_the_leaving_atom": 104}, {"atoms": "Si2–N3", "group": "NH₃", "length_ang": 1.888, "bond_order": 0.53, "charge": -0.77, "hydrogen_bonds_accepted": 0, "angle_from_the_leaving_atom": 105}, {"atoms": "Si2–F4", "group": "F", "length_ang": 1.665, "bond_order": 0.56, "charge": -0.6, "hydrogen_bonds_accepted": 0, "angle_from_the_leaving_atom": 105}, {"atoms": "Si2–O12", "group": "O(P)", "length_ang": 1.7, "bond_order": 0.61, "charge": -0.97, "hydrogen_bonds_accepted": 0, "angle_from_the_leaving_atom": 104}, {"atoms": "Si2–O13", "group": "OH₂", "length_ang": 3.37, "bond_order": 0, "charge": -0.81, "hydrogen_bonds_accepted": 1, "angle_from_the_leaving_atom": 166}]}, {"point": "intermediate 3", "what": "an adduct", "molecules": "Si₃H₁₆PN₃O₅F⁺ + 3 H₂O", "free_energy_at_25_C_kJ_per_mol": {"ωB97M-V": -82.8, "PBE0-D3(BJ)": -80.5, "r²SCAN-D4": -80.3, "LC-ωPBE-D3(BJ)": -88.6, "ωB97M-V in C-PCM": -76.2}, "energy_without_thermal_terms_by_ωB97M-V_kJ_per_mol": -196.6, "centre": "Si2", "centre's_charge": 1.79, "centre's_neighbours": [{"atoms": "Si2–N5", "group": "N(Si)(Si), which leaves", "length_ang": 1.795, "bond_order": 0.64, "charge": -1.33, "hydrogen_bonds_accepted": 0}, {"atoms": "Si2–N1", "group": "NH₃", "length_ang": 1.937, "bond_order": 0.48, "charge": -0.75, "hydrogen_bonds_accepted": 0, "angle_from_the_leaving_atom": 94}, {"atoms": "Si2–N3", "group": "NH₃", "length_ang": 1.925, "bond_order": 0.48, "charge": -0.75, "hydrogen_bonds_accepted": 0, "angle_from_the_leaving_atom": 94}, {"atoms": "Si2–F4", "group": "F", "length_ang": 1.686, "bond_order": 0.51, "charge": -0.62, "hydrogen_bonds_accepted": 0, "angle_from_the_leaving_atom": 95}, {"atoms": "Si2–O12", "group": "O(P)", "length_ang": 1.757, "bond_order": 0.52, "charge": -0.97, "hydrogen_bonds_accepted": 0, "angle_from_the_leaving_atom": 92}, {"atoms": "Si2–O13", "group": "OH₂", "length_ang": 1.899, "bond_order": 0.42, "charge": -0.7, "hydrogen_bonds_accepted": 0, "angle_from_the_leaving_atom": 180}]}, {"point": "saddle 2", "what": "Between the two ends of its descents, H30 moves from O13 to O11.", "unstable_mode_per_cm": "278i", "that_mode_mostly_changes": ["O13–H30", "O11–H30"], "free_energy_at_25_C_kJ_per_mol": {"ωB97M-V": -78.7, "PBE0-D3(BJ)": -81.8, "r²SCAN-D4": -84.4, "LC-ωPBE-D3(BJ)": -88.3, "ωB97M-V in C-PCM": -75.3}, "energy_without_thermal_terms_by_ωB97M-V_kJ_per_mol": -181.1, "note": "By ωB97M-V, with the thermal terms, it lies under a neighbouring minimum, and so is no barrier from that side.", "centre": "Si2", "centre's_charge": 1.79, "centre's_neighbours": [{"atoms": "Si2–N5", "group": "N(Si)(Si), which leaves", "length_ang": 1.812, "bond_order": 0.63, "charge": -1.32, "hydrogen_bonds_accepted": 0}, {"atoms": "Si2–N1", "group": "NH₃", "length_ang": 1.937, "bond_order": 0.47, "charge": -0.75, "hydrogen_bonds_accepted": 0, "angle_from_the_leaving_atom": 92}, {"atoms": "Si2–N3", "group": "NH₃", "length_ang": 1.943, "bond_order": 0.47, "charge": -0.75, "hydrogen_bonds_accepted": 0, "angle_from_the_leaving_atom": 91}, {"atoms": "Si2–F4", "group": "F", "length_ang": 1.694, "bond_order": 0.5, "charge": -0.62, "hydrogen_bonds_accepted": 0, "angle_from_the_leaving_atom": 93}, {"atoms": "Si2–O12", "group": "O(P)", "length_ang": 1.8, "bond_order": 0.47, "charge": -0.96, "hydrogen_bonds_accepted": 0, "angle_from_the_leaving_atom": 90}, {"atoms": "Si2–O13", "group": "OH", "length_ang": 1.796, "bond_order": 0.52, "charge": -0.82, "hydrogen_bonds_accepted": 1, "angle_from_the_leaving_atom": 177}], "other_changing_bonds": [{"atoms": "O11–H30", "length_ang": 1.113, "bond_order": 0.52}, {"atoms": "O13–H30", "length_ang": 1.328, "bond_order": 0.31}], "other_imaginary_modes_counted_as_real_per_cm": ["47i"]}, {"point": "intermediate 4", "what": "an adduct", "molecules": "Si₃H₁₆PN₃O₅F⁺ + 3 H₂O", "free_energy_at_25_C_kJ_per_mol": {"ωB97M-V": -76.8, "PBE0-D3(BJ)": -78.9, "r²SCAN-D4": -81.0, "LC-ωPBE-D3(BJ)": -85.7, "ωB97M-V in C-PCM": -74.6}, "energy_without_thermal_terms_by_ωB97M-V_kJ_per_mol": -181.8, "centre": "Si2", "centre's_charge": 1.79, "centre's_neighbours": [{"atoms": "Si2–N5", "group": "N(Si)(Si), which leaves", "length_ang": 1.816, "bond_order": 0.62, "charge": -1.32, "hydrogen_bonds_accepted": 0}, {"atoms": "Si2–N1", "group": "NH₃", "length_ang": 1.94, "bond_order": 0.47, "charge": -0.75, "hydrogen_bonds_accepted": 0, "angle_from_the_leaving_atom": 92}, {"atoms": "Si2–N3", "group": "NH₃", "length_ang": 1.944, "bond_order": 0.47, "charge": -0.75, "hydrogen_bonds_accepted": 0, "angle_from_the_leaving_atom": 91}, {"atoms": "Si2–F4", "group": "F", "length_ang": 1.696, "bond_order": 0.5, "charge": -0.62, "hydrogen_bonds_accepted": 0, "angle_from_the_leaving_atom": 93}, {"atoms": "Si2–O12", "group": "O(P)", "length_ang": 1.806, "bond_order": 0.47, "charge": -0.96, "hydrogen_bonds_accepted": 0, "angle_from_the_leaving_atom": 89}, {"atoms": "Si2–O13", "group": "OH", "length_ang": 1.778, "bond_order": 0.54, "charge": -0.84, "hydrogen_bonds_accepted": 1, "angle_from_the_leaving_atom": 177}]}, {"point": "saddle 3", "what": "Between the two ends of its descents, H34 moves from O15 to N5 and H36 moves from O11 to O15.", "unstable_mode_per_cm": "388i", "that_mode_mostly_changes": ["O11–H36", "O15–H36"], "free_energy_at_25_C_kJ_per_mol": {"ωB97M-V": -50.4, "PBE0-D3(BJ)": -55.9, "r²SCAN-D4": -61.8, "LC-ωPBE-D3(BJ)": -61.9, "ωB97M-V in C-PCM": -37.3}, "energy_without_thermal_terms_by_ωB97M-V_kJ_per_mol": -161.4, "centre": "Si2", "centre's_charge": 1.78, "centre's_neighbours": [{"atoms": "Si2–N5", "group": "N(Si)(Si), which leaves", "length_ang": 1.862, "bond_order": 0.59, "charge": -1.28, "hydrogen_bonds_accepted": 1}, {"atoms": "Si2–N1", "group": "NH₃", "length_ang": 1.962, "bond_order": 0.47, "charge": -0.75, "hydrogen_bonds_accepted": 0, "angle_from_the_leaving_atom": 92}, {"atoms": "Si2–N3", "group": "NH₃", "length_ang": 1.986, "bond_order": 0.44, "charge": -0.75, "hydrogen_bonds_accepted": 0, "angle_from_the_leaving_atom": 176}, {"atoms": "Si2–F4", "group": "F", "length_ang": 1.7, "bond_order": 0.5, "charge": -0.63, "hydrogen_bonds_accepted": 0, "angle_from_the_leaving_atom": 93}, {"atoms": "Si2–O12", "group": "O(P)", "length_ang": 1.753, "bond_order": 0.5, "charge": -0.97, "hydrogen_bonds_accepted": 0, "angle_from_the_leaving_atom": 93}, {"atoms": "Si2–O13", "group": "OH", "length_ang": 1.735, "bond_order": 0.58, "charge": -0.87, "hydrogen_bonds_accepted": 1, "angle_from_the_leaving_atom": 95}], "other_changing_bonds": [{"atoms": "N5–H34", "length_ang": 1.707, "bond_order": 0.15}, {"atoms": "O11–H36", "length_ang": 1.259, "bond_order": 0.37}, {"atoms": "O15–H34", "length_ang": 1.029, "bond_order": 0.67}, {"atoms": "O15–H36", "length_ang": 1.16, "bond_order": 0.46}], "other_imaginary_modes_counted_as_real_per_cm": ["15i"]}, {"point": "intermediate 5", "what": "an adduct", "molecules": "Si₃H₁₆PN₃O₅F⁺ + 3 H₂O", "free_energy_at_25_C_kJ_per_mol": {"ωB97M-V": -88.2, "PBE0-D3(BJ)": -85.1, "r²SCAN-D4": -86.9, "LC-ωPBE-D3(BJ)": -95.7, "ωB97M-V in C-PCM": -82.4}, "energy_without_thermal_terms_by_ωB97M-V_kJ_per_mol": -209.1, "centre": "Si2", "centre's_charge": 1.8, "centre's_neighbours": [{"atoms": "Si2–N5", "group": "NH(Si)(Si), which leaves", "length_ang": 1.969, "bond_order": 0.46, "charge": -1.09, "hydrogen_bonds_accepted": 0}, {"atoms": "Si2–N1", "group": "NH₃", "length_ang": 1.94, "bond_order": 0.49, "charge": -0.76, "hydrogen_bonds_accepted": 0, "angle_from_the_leaving_atom": 89}, {"atoms": "Si2–N3", "group": "NH₃", "length_ang": 1.941, "bond_order": 0.47, "charge": -0.75, "hydrogen_bonds_accepted": 0, "angle_from_the_leaving_atom": 177}, {"atoms": "Si2–F4", "group": "F", "length_ang": 1.692, "bond_order": 0.51, "charge": -0.62, "hydrogen_bonds_accepted": 0, "angle_from_the_leaving_atom": 90}, {"atoms": "Si2–O12", "group": "O(P)", "length_ang": 1.723, "bond_order": 0.54, "charge": -0.98, "hydrogen_bonds_accepted": 0, "angle_from_the_leaving_atom": 89}, {"atoms": "Si2–O13", "group": "OH", "length_ang": 1.722, "bond_order": 0.6, "charge": -0.86, "hydrogen_bonds_accepted": 1, "angle_from_the_leaving_atom": 91}]}, {"point": "saddle 4", "what": "Between the two ends of its descents, Si2–N5 breaks.", "unstable_mode_per_cm": "58i", "that_mode_mostly_changes": ["Si2–N5"], "free_energy_at_25_C_kJ_per_mol": {"ωB97M-V": -67.3, "PBE0-D3(BJ)": -64.3, "r²SCAN-D4": -68.4, "LC-ωPBE-D3(BJ)": -68.2, "ωB97M-V in C-PCM": -57.8}, "energy_without_thermal_terms_by_ωB97M-V_kJ_per_mol": -180.0, "centre": "Si2", "centre's_charge": 1.88, "centre's_neighbours": [{"atoms": "Si2–N5", "group": "NH(Si)(Si), which leaves", "length_ang": 2.771, "bond_order": 0.12, "charge": -1.16, "hydrogen_bonds_accepted": 0}, {"atoms": "Si2–N1", "group": "NH₃", "length_ang": 1.902, "bond_order": 0.51, "charge": -0.76, "hydrogen_bonds_accepted": 0, "angle_from_the_leaving_atom": 80}, {"atoms": "Si2–N3", "group": "NH₃", "length_ang": 1.901, "bond_order": 0.51, "charge": -0.75, "hydrogen_bonds_accepted": 0, "angle_from_the_leaving_atom": 83}, {"atoms": "Si2–F4", "group": "F", "length_ang": 1.65, "bond_order": 0.57, "charge": -0.59, "hydrogen_bonds_accepted": 0, "angle_from_the_leaving_atom": 77}, {"atoms": "Si2–O12", "group": "O(P)", "length_ang": 1.715, "bond_order": 0.57, "charge": -0.98, "hydrogen_bonds_accepted": 0, "angle_from_the_leaving_atom": 78}, {"atoms": "Si2–O13", "group": "OH", "length_ang": 1.652, "bond_order": 0.73, "charge": -0.93, "hydrogen_bonds_accepted": 0, "angle_from_the_leaving_atom": 177}]}, {"point": "the products' complex", "molecules": "SiH₈PN₂O₅F + Si₂H₈N⁺ + 3 H₂O", "free_energy_at_25_C_kJ_per_mol": {"ωB97M-V": -88.9, "PBE0-D3(BJ)": -92.2, "r²SCAN-D4": -94.6, "LC-ωPBE-D3(BJ)": -92.6, "ωB97M-V in C-PCM": -75.3}, "energy_without_thermal_terms_by_ωB97M-V_kJ_per_mol": -200.5, "centre": "Si2", "centre's_charge": 1.91, "centre's_neighbours": [{"atoms": "Si2–N5", "group": "NH₂(Si)(Si), which leaves", "length_ang": 4.829, "bond_order": 0, "charge": -0.97, "hydrogen_bonds_accepted": 0}, {"atoms": "Si2–N1", "group": "NH₃", "length_ang": 1.93, "bond_order": 0.48, "charge": -0.77, "hydrogen_bonds_accepted": 0}, {"atoms": "Si2–N3", "group": "NH₃", "length_ang": 1.925, "bond_order": 0.47, "charge": -0.76, "hydrogen_bonds_accepted": 0}, {"atoms": "Si2–F4", "group": "F", "length_ang": 1.636, "bond_order": 0.59, "charge": -0.6, "hydrogen_bonds_accepted": 0}, {"atoms": "Si2–O12", "group": "O(P)", "length_ang": 1.652, "bond_order": 0.67, "charge": -0.99, "hydrogen_bonds_accepted": 0}, {"atoms": "Si2–O13", "group": "OH", "length_ang": 1.629, "bond_order": 0.79, "charge": -0.93, "hydrogen_bonds_accepted": 0}]}], "other_minima": [{"point": "intermediate 6", "what": "an adduct", "molecules": "Si₃H₁₆PN₃O₅F⁺ + 3 H₂O", "free_energy_at_25_C_kJ_per_mol": {"ωB97M-V": -62.3, "PBE0-D3(BJ)": -63.5, "r²SCAN-D4": -66.7, "LC-ωPBE-D3(BJ)": -73.2, "ωB97M-V in C-PCM": -47.5}, "energy_without_thermal_terms_by_ωB97M-V_kJ_per_mol": -180.2, "centre": "Si2", "centre's_charge": 1.8, "centre's_neighbours": [{"atoms": "Si2–N5", "group": "NH(Si)(Si), which leaves", "length_ang": 1.957, "bond_order": 0.48, "charge": -1.08, "hydrogen_bonds_accepted": 0}, {"atoms": "Si2–N1", "group": "NH₃", "length_ang": 1.918, "bond_order": 0.51, "charge": -0.76, "hydrogen_bonds_accepted": 0, "angle_from_the_leaving_atom": 90}, {"atoms": "Si2–N3", "group": "NH₃", "length_ang": 1.93, "bond_order": 0.49, "charge": -0.75, "hydrogen_bonds_accepted": 0, "angle_from_the_leaving_atom": 178}, {"atoms": "Si2–F4", "group": "F", "length_ang": 1.68, "bond_order": 0.52, "charge": -0.61, "hydrogen_bonds_accepted": 0, "angle_from_the_leaving_atom": 90}, {"atoms": "Si2–O12", "group": "O(P)", "length_ang": 1.682, "bond_order": 0.59, "charge": -1.0, "hydrogen_bonds_accepted": 0, "angle_from_the_leaving_atom": 89}, {"atoms": "Si2–O13", "group": "OH₂", "length_ang": 1.812, "bond_order": 0.47, "charge": -0.71, "hydrogen_bonds_accepted": 0, "angle_from_the_leaving_atom": 90}]}], "ways_into_side_wells": [{"from": "the reactants' complex", "to": "an adduct", "point": "saddle 5", "what": "Between the two ends of its descents, Si2–O13 forms.", "unstable_mode_per_cm": "112i", "that_mode_mostly_changes": ["Si2–O13"], "free_energy_at_25_C_kJ_per_mol": {"ωB97M-V": 38.8, "PBE0-D3(BJ)": 28.7, "r²SCAN-D4": 31.2, "LC-ωPBE-D3(BJ)": 39.5, "ωB97M-V in C-PCM": 43.5}, "energy_without_thermal_terms_by_ωB97M-V_kJ_per_mol": -67.9, "centre": "Si2", "centre's_charge": 1.91, "centre's_neighbours": [{"atoms": "Si2–N5", "group": "N(Si)(Si), which leaves", "length_ang": 1.67, "bond_order": 0.91, "charge": -1.32, "hydrogen_bonds_accepted": 0}, {"atoms": "Si2–N1", "group": "NH₃", "length_ang": 1.785, "bond_order": 0.66, "charge": -0.81, "hydrogen_bonds_accepted": 0, "angle_from_the_leaving_atom": 115}, {"atoms": "Si2–N3", "group": "NH₃", "length_ang": 1.778, "bond_order": 0.65, "charge": -0.84, "hydrogen_bonds_accepted": 0, "angle_from_the_leaving_atom": 116}, {"atoms": "Si2–F4", "group": "F", "length_ang": 1.599, "bond_order": 0.66, "charge": -0.56, "hydrogen_bonds_accepted": 0, "angle_from_the_leaving_atom": 112}, {"atoms": "Si2–O13", "group": "OH₂", "length_ang": 3.192, "bond_order": 0, "charge": -0.82, "hydrogen_bonds_accepted": 0, "angle_from_the_leaving_atom": 79}]}, {"from": "intermediate 5", "to": "intermediate 6", "point": "saddle 6", "what": "Between the two ends of its descents, H37 moves from O8 to O13.", "unstable_mode_per_cm": "370i", "that_mode_mostly_changes": ["O8–H37", "O13–H37"], "free_energy_at_25_C_kJ_per_mol": {"ωB97M-V": -64.0, "PBE0-D3(BJ)": -62.5, "r²SCAN-D4": -67.4, "LC-ωPBE-D3(BJ)": -72.1, "ωB97M-V in C-PCM": -57.3}, "energy_without_thermal_terms_by_ωB97M-V_kJ_per_mol": -184.8, "note": "By ωB97M-V, with the thermal terms, it lies under a neighbouring minimum, and so is no barrier from that side.", "centre": "Si2", "centre's_charge": 1.8, "centre's_neighbours": [{"atoms": "Si2–N5", "group": "NH(Si)(Si), which leaves", "length_ang": 1.944, "bond_order": 0.49, "charge": -1.09, "hydrogen_bonds_accepted": 0}, {"atoms": "Si2–N1", "group": "NH₃", "length_ang": 1.913, "bond_order": 0.51, "charge": -0.76, "hydrogen_bonds_accepted": 0, "angle_from_the_leaving_atom": 92}, {"atoms": "Si2–N3", "group": "NH₃", "length_ang": 1.941, "bond_order": 0.49, "charge": -0.75, "hydrogen_bonds_accepted": 0, "angle_from_the_leaving_atom": 176}, {"atoms": "Si2–F4", "group": "F", "length_ang": 1.674, "bond_order": 0.52, "charge": -0.61, "hydrogen_bonds_accepted": 0, "angle_from_the_leaving_atom": 89}, {"atoms": "Si2–O12", "group": "O(P)", "length_ang": 1.711, "bond_order": 0.58, "charge": -1.0, "hydrogen_bonds_accepted": 0, "angle_from_the_leaving_atom": 90}, {"atoms": "Si2–O13", "group": "OH₂", "length_ang": 1.819, "bond_order": 0.47, "charge": -0.72, "hydrogen_bonds_accepted": 0, "angle_from_the_leaving_atom": 91}], "other_changing_bonds": [{"atoms": "O8–H37", "length_ang": 1.337, "bond_order": 0.31}, {"atoms": "O13–H37", "length_ang": 1.12, "bond_order": 0.51}]}], "net_reaction": {"about": "That bond's reaction with the neutral reagent, between separate molecules in the continuum with no explicit water, each at 1 mol/L but for water, which is pure. The form of N[Si](N)(F)OP(=O)(O)O that is used has NH₃(Si) and O(P) in place of the named form's NH₂(Si) and OH(P), since none was found that is clearly lower by ωB97M-V. Against eight measured equilibria, ωB97M-V's net reactions are 28 kJ/mol (109%) too favourable for the four in which HF replaces a borate's OH, and 6 (47%) off on average for the rest.", "smiles": "N[Si](N)(F)N([SiH3])[SiH3] + O=P(O)(O)O >> N[Si](N)(F)OP(=O)(O)O + [SiH3]N[SiH3]", "free_energy_at_25_C_kJ_per_mol": {"ωB97M-V": -40.6, "PBE0-D3(BJ)": -42.3, "r²SCAN-D4": -48.0, "LC-ωPBE-D3(BJ)": -39.8, "CCSD(T)": -43.1, "ωB97M-V in C-PCM": -34.2}, "energy_without_thermal_terms_by_ωB97M-V_kJ_per_mol": -48.0}, "other_saddles_or_held_points": {"about": "These are the structures' own B3LYP-D4 energies, with no thermal terms, above the reactants' complex. None is on the paths above.", "list": [{"between": ["intermediate 6", "intermediate 3"], "is_a_saddle": true, "energy_kJ_per_mol": -42.9, "changing_bonds_ang": ["N–H 1.42", "O–H 1.42", "O–H 1.14", "O–H 1.07"]}, {"between": ["intermediate 5", "intermediate 3"], "is_a_saddle": true, "energy_kJ_per_mol": -33.8, "changing_bonds_ang": ["N–H 1.40", "O–H 1.44", "O–H 1.48", "O–H 1.06", "O–H 1.16", "O–H 1.04"]}, {"between": ["the reactants' complex", "intermediate 2"], "is_a_saddle": true, "energy_kJ_per_mol": 13.3, "changing_bonds_ang": ["Si–O 2.53", "O–H 1.03"]}, {"between": ["the reactants' complex", "an adduct"], "is_a_saddle": true, "energy_kJ_per_mol": 24.6, "changing_bonds_ang": ["Si–O 2.19"]}]}, "starts_in_the_search": 9678, "series": ["Si–N(SiH₃)₂, with NH₂ or F on the centre, in which what changes is the number of F groups on the centre", "Si(NH₂)₂F–N(SiH₃)₂ with each etchant"], "structures_ang": {"the separate cluster": ["N -1.339 1.796 0.476", "Si -0.889 0.515 -0.531", "N -0.374 1.101 -2.033", "F -2.151 -0.463 -0.886", "N 0.255 -0.498 0.272", "Si 1.893 -0.564 -0.332", "Si -0.179 -1.486 1.644", "H -2.050 2.472 0.205", "H -1.213 1.762 1.484", "H -0.314 0.521 -2.866", "H 0.158 1.963 -2.122", "H 2.510 0.783 -0.389", "H 2.661 -1.410 0.616", "H 1.971 -1.177 -1.681", "H 0.676 -1.174 2.817", "H -0.023 -2.931 1.339", "H -1.594 -1.210 1.988"], "the reactants' complex": ["N 1.020 1.530 2.018", "Si 0.053 2.287 0.884", "N -1.604 1.561 0.748", "F -0.319 3.748 1.449", "N 0.766 2.311 -0.650", "Si -0.093 2.643 -2.151", "Si 2.520 2.145 -0.778", "O -0.898 -2.023 -2.865", "P -0.780 -1.458 -1.415", "O -1.674 -0.280 -1.246", "O -1.148 -2.661 -0.466", "O 0.744 -1.142 -1.209", "O 1.559 -1.303 1.245", "O 0.708 -3.934 -3.562", "O -0.890 -2.159 2.096", "O -2.198 0.032 3.075", "H 0.951 1.760 3.007", "H 1.367 0.579 1.864", "H -2.339 2.246 0.528", "H -1.881 1.092 1.640", "H 0.094 1.538 -3.116", "H -1.526 2.822 -1.828", "H 0.431 3.892 -2.754", "H 2.980 0.819 -0.318", "H 3.210 3.204 -0.007", "H 2.827 2.302 -2.220", "H -0.259 -2.773 -3.116", "H -1.649 0.814 -0.001", "H -1.108 -2.467 0.525", "H 0.768 -1.698 1.686", "H 1.097 -1.194 -0.255", "H 2.288 -1.927 1.383", "H 0.740 -4.641 -2.897", "H 1.625 -3.621 -3.633", "H -1.396 -1.401 2.484", "H -1.033 -2.915 2.686", "H -3.140 -0.098 3.272", "H -1.812 0.369 3.900"], "held point 1": ["N 0.553 -1.402 -1.701", "Si -0.970 -0.703 -1.441", "N -1.716 -1.316 0.125", "F -1.936 -1.596 -2.400", "N -1.367 0.903 -1.797", "Si -3.012 1.338 -2.243", "Si -0.168 2.191 -1.868", "O 0.288 0.484 0.392", "P 1.542 0.241 1.180", "O 1.443 -1.066 2.056", "O 2.789 0.111 0.250", "O 1.885 1.386 2.170", "O -1.831 1.802 1.646", "O 0.008 2.449 3.509", "O 3.889 -2.188 0.083", "O 1.307 -3.139 0.434", "H 0.646 -1.918 -2.578", "H 1.395 -0.856 -1.528", "H 3.108 -2.765 0.238", "H -1.212 -0.953 0.944", "H -3.231 2.745 -1.833", "H -3.241 1.215 -3.702", "H -3.949 0.446 -1.519", "H 1.181 1.636 -2.092", "H -0.200 3.066 -0.677", "H -0.545 3.023 -3.041", "H -2.703 -1.045 0.231", "H -0.171 1.974 4.337", "H 3.273 -0.798 0.219", "H -2.148 2.556 1.126", "H -1.691 -2.344 0.176", "H -1.110 1.402 1.111", "H -0.779 2.278 2.926", "H 1.116 1.797 2.732", "H 1.316 -1.915 1.527", "H 4.507 -2.387 0.804", "H 0.795 -3.949 0.580", "H 0.939 -2.704 -0.376"], "intermediate 1": ["N 0.837 -1.240 -1.756", "Si -0.543 -0.447 -1.086", "N -1.419 -1.314 0.317", "F -1.597 -1.264 -2.151", "N -1.190 1.114 -1.477", "Si -2.686 1.205 -2.379", "Si -0.345 2.577 -1.027", "O 0.498 0.318 0.226", "P 1.636 0.146 1.225", "O 1.533 1.194 2.340", "O 1.580 -1.270 1.882", "O 3.015 0.361 0.556", "O -2.679 0.784 1.814", "O -0.665 1.926 3.230", "O 4.237 -1.714 -0.226", "O 1.862 -3.100 0.066", "H 0.718 -1.650 -2.681", "H 1.742 -0.774 -1.698", "H 4.513 -1.661 -1.156", "H -0.784 -1.832 0.935", "H -3.149 2.615 -2.330", "H -2.540 0.832 -3.808", "H -3.747 0.371 -1.766", "H -0.536 2.961 0.391", "H -0.900 3.674 -1.860", "H 1.105 2.497 -1.322", "H -1.904 -0.612 0.917", "H -1.416 1.540 2.708", "H 1.678 -2.065 1.249", "H -3.412 0.507 2.388", "H -2.128 -1.977 -0.012", "H -3.076 1.408 1.184", "H -0.749 2.888 3.139", "H 3.528 -0.477 0.207", "H 0.576 1.500 2.693", "H 3.538 -2.405 -0.197", "H 1.482 -3.990 0.135", "H 1.387 -2.625 -0.671"], "saddle 1": ["N -0.401 -1.227 -1.168", "Si -0.701 -0.728 0.508", "N -2.452 -0.370 1.038", "F -0.975 -2.356 0.942", "N 0.536 -0.526 1.698", "Si 0.905 -1.871 2.762", "Si 1.400 0.994 1.842", "O -1.924 3.011 -0.084", "P -0.933 2.120 -0.953", "O -1.765 1.520 -2.149", "O -0.580 0.991 0.028", "O 0.230 2.873 -1.481", "O 3.692 -1.876 0.073", "O 2.032 -1.002 -1.806", "O 2.428 1.526 -2.346", "O -3.927 0.237 -1.388", "H -0.826 -0.635 -1.887", "H 0.929 -1.116 -1.480", "H -2.509 0.486 1.602", "H -2.866 -1.131 1.588", "H 1.942 -1.413 3.717", "H -0.268 -2.306 3.557", "H 1.463 -3.037 2.033", "H 2.439 0.801 2.884", "H 0.536 2.112 2.290", "H 2.099 1.376 0.597", "H -2.209 3.837 -0.513", "H 1.646 2.040 -2.020", "H -2.626 1.055 -1.906", "H 3.324 -2.607 0.597", "H -3.076 -0.210 0.218", "H 3.978 -1.220 0.728", "H 2.211 -0.020 -1.984", "H 2.638 -1.299 -1.063", "H -0.661 -2.195 -1.367", "H 3.186 1.882 -1.857", "H -4.189 -0.502 -1.962", "H -4.724 0.785 -1.291"], "intermediate 2": ["N -1.533 -0.024 2.074", "Si -0.696 0.753 0.523", "N -0.090 1.223 -1.258", "F -2.200 0.853 -0.103", "N -0.014 2.120 1.309", "Si -0.935 3.556 1.694", "Si 1.684 2.088 1.745", "O 2.286 -2.014 -0.099", "P 0.746 -1.876 -0.215", "O 0.221 -3.039 0.684", "O 0.198 -1.864 -1.604", "O 0.361 -0.538 0.524", "O -2.579 -2.072 -1.614", "O 1.725 -0.556 -3.503", "O -2.323 -2.693 1.006", "O 3.565 -0.356 -1.527", "H -0.859 -0.174 2.831", "H -2.290 0.551 2.460", "H 1.988 -1.154 -4.220", "H -0.340 0.510 -1.953", "H -0.541 4.695 0.829", "H -2.369 3.250 1.479", "H -0.713 3.942 3.108", "H 1.953 1.090 2.807", "H 2.024 3.444 2.237", "H 2.519 1.762 0.562", "H 0.928 1.332 -1.317", "H -0.785 -3.002 0.858", "H -2.581 -2.529 0.059", "H -1.604 -2.014 -1.743", "H -0.500 2.106 -1.580", "H -2.871 -2.788 -2.199", "H 1.128 -1.086 -2.925", "H 2.973 -0.329 -2.326", "H 2.839 -1.332 -0.658", "H -2.884 -3.414 1.328", "H 3.509 0.528 -1.129", "H -1.944 -0.948 1.854"], "held point 2": ["N -1.635 -0.975 1.517", "Si -1.180 0.154 0.046", "N -1.091 0.497 -1.809", "F -2.828 0.292 -0.145", "N -0.685 1.617 0.795", "Si -1.856 2.905 0.989", "Si 0.972 1.795 1.339", "O 1.844 -2.086 -1.544", "P 0.930 -2.140 -0.288", "O 1.919 -2.267 0.927", "O -0.080 -3.226 -0.387", "O 0.262 -0.730 -0.130", "O -2.022 -2.288 -2.118", "O 1.444 1.732 -2.631", "O 0.665 -1.814 3.188", "O 3.343 -0.064 -1.868", "H -0.843 -1.182 2.151", "H -2.381 -0.559 2.084", "H 1.493 2.572 -2.147", "H -1.324 -0.378 -2.305", "H -2.917 2.530 1.957", "H -1.152 4.107 1.487", "H -2.500 3.222 -0.309", "H 1.353 0.701 2.261", "H 1.072 3.082 2.063", "H 1.926 1.811 0.205", "H -0.157 0.818 -2.122", "H 1.492 -2.130 1.830", "H 1.077 -1.122 3.731", "H -1.413 -2.771 -1.515", "H -1.772 1.199 -2.114", "H -2.908 -2.436 -1.756", "H 1.491 1.980 -3.568", "H 2.712 0.653 -2.131", "H 2.474 -1.271 -1.641", "H 0.538 -2.572 3.782", "H 3.734 0.232 -1.031", "H -1.994 -1.887 1.206"], "intermediate 3": ["N -1.063 -0.665 1.476", "Si -0.788 0.192 -0.240", "N -0.630 0.832 -2.049", "F -2.449 0.476 -0.308", "N -0.394 1.786 0.483", "Si -1.641 2.981 0.611", "Si 1.200 2.079 1.099", "O 2.877 -0.908 -1.687", "P 1.874 -1.434 -0.609", "O 2.798 -1.669 0.639", "O 1.129 -2.659 -1.036", "O 0.904 -0.278 -0.260", "O -1.201 -1.491 -1.019", "O 2.238 1.391 -2.711", "O 1.299 -2.080 2.744", "O -3.182 -2.670 0.221", "H -0.220 -1.112 1.868", "H -1.371 0.026 2.166", "H 2.611 2.127 -2.198", "H -0.911 0.133 -2.743", "H -2.712 2.616 1.577", "H -1.046 4.260 1.077", "H -2.289 3.250 -0.700", "H 1.636 1.052 2.079", "H 1.184 3.379 1.821", "H 2.248 2.189 0.052", "H 0.336 1.110 -2.280", "H 2.284 -1.882 1.481", "H 1.621 -1.655 3.555", "H -0.425 -2.125 -1.081", "H -1.223 1.651 -2.208", "H -1.991 -1.981 -0.636", "H 2.524 1.540 -3.627", "H -3.169 -3.640 0.190", "H 2.659 -0.007 -2.101", "H 1.144 -3.008 2.984", "H -4.071 -2.418 -0.076", "H -1.791 -1.388 1.447"], "saddle 2": ["N -1.869 -0.538 1.520", "Si -1.030 0.352 0.019", "N -0.225 1.158 -1.555", "F -2.519 1.052 -0.384", "N -0.531 1.755 1.050", "Si -1.566 3.142 1.111", "Si 0.942 1.692 1.957", "O 2.727 -1.334 -0.605", "P 1.344 -1.697 -0.030", "O 1.693 -2.536 1.229", "O 0.500 -2.488 -1.052", "O 0.535 -0.461 0.380", "O -1.465 -1.093 -0.956", "O 0.345 -0.765 -3.779", "O -0.070 -2.394 3.093", "O 2.809 -0.160 -2.821", "H -1.224 -1.130 2.065", "H -2.270 0.137 2.176", "H 0.166 -0.749 -4.733", "H -0.145 0.525 -2.365", "H -0.922 4.196 1.936", "H -1.812 3.736 -0.231", "H -2.891 2.861 1.728", "H 1.004 0.551 2.908", "H 1.036 2.928 2.779", "H 2.166 1.654 1.114", "H 0.720 1.495 -1.354", "H 1.000 -2.526 1.980", "H 0.287 -1.994 3.902", "H -0.473 -1.956 -1.143", "H -0.762 1.972 -1.866", "H -2.079 -0.957 -1.691", "H 0.142 -1.670 -3.492", "H 1.935 -0.344 -3.252", "H 2.756 -0.833 -1.528", "H -0.462 -3.238 3.372", "H 2.838 0.802 -2.694", "H -2.632 -1.148 1.214"], "intermediate 4": ["N -1.877 -0.536 1.520", "Si -1.038 0.347 0.010", "N -0.221 1.163 -1.554", "F -2.525 1.060 -0.388", "N -0.537 1.751 1.048", "Si -1.575 3.134 1.114", "Si 0.934 1.689 1.956", "O 2.736 -1.329 -0.590", "P 1.356 -1.691 -0.011", "O 1.700 -2.525 1.249", "O 0.529 -2.507 -1.039", "O 0.532 -0.464 0.380", "O -1.460 -1.083 -0.959", "O 0.337 -0.735 -3.803", "O -0.064 -2.379 3.105", "O 2.815 -0.215 -2.829", "H -1.230 -1.123 2.066", "H -2.279 0.142 2.173", "H 0.172 -0.651 -4.755", "H -0.142 0.533 -2.366", "H -0.935 4.185 1.946", "H -1.821 3.737 -0.224", "H -2.901 2.849 1.728", "H 0.999 0.548 2.906", "H 1.027 2.924 2.779", "H 2.160 1.653 1.114", "H 0.725 1.496 -1.347", "H 1.004 -2.513 2.000", "H 0.294 -1.975 3.913", "H -0.411 -2.017 -1.155", "H -0.753 1.982 -1.862", "H -2.129 -0.955 -1.646", "H 0.090 -1.646 -3.577", "H 1.932 -0.377 -3.254", "H 2.764 -0.849 -1.529", "H -0.453 -3.223 3.387", "H 2.882 0.748 -2.728", "H -2.639 -1.149 1.218"], "saddle 3": ["N 0.521 1.856 -0.406", "Si 1.034 0.051 0.166", "N 1.263 0.911 1.941", "F 2.660 0.465 -0.110", "N 0.814 -0.625 -1.554", "Si 1.915 -0.056 -2.795", "Si 0.507 -2.357 -1.620", "O -2.477 -1.658 1.501", "P -2.128 -0.267 0.897", "O -2.473 0.763 2.030", "O -2.960 -0.001 -0.345", "O -0.645 -0.212 0.594", "O 1.418 -1.479 0.887", "O -0.386 -2.878 2.269", "O -1.691 0.056 -2.403", "O -1.388 3.096 1.551", "H -0.082 2.334 0.282", "H 1.335 2.459 -0.557", "H 0.341 -2.384 1.793", "H 0.380 1.206 2.369", "H 3.270 -0.657 -2.703", "H 2.035 1.419 -2.748", "H 1.358 -0.429 -4.122", "H -0.628 -2.742 -0.758", "H 0.127 -2.667 -3.027", "H 1.692 -3.195 -1.315", "H 1.690 0.244 2.589", "H -2.112 1.694 1.873", "H -1.698 0.951 -2.786", "H 2.349 -1.734 0.840", "H 1.877 1.731 1.923", "H -1.986 3.754 1.161", "H -0.205 -2.764 3.215", "H -0.723 -0.148 -2.124", "H -1.013 3.525 2.337", "H -2.330 0.047 -1.434", "H -1.654 -2.179 1.866", "H -0.010 1.871 -1.280"], "intermediate 5": ["N 0.349 1.803 -0.475", "Si 0.936 0.070 0.173", "N 1.115 0.858 1.938", "F 2.530 0.546 -0.137", "N 0.783 -0.633 -1.660", "Si 2.097 -0.121 -2.798", "Si 0.497 -2.428 -1.678", "O -2.431 -1.679 1.641", "P -2.150 -0.287 0.984", "O -2.144 0.716 2.207", "O -3.160 0.056 -0.055", "O -0.721 -0.333 0.419", "O 1.409 -1.476 0.766", "O -0.255 -2.822 2.393", "O -1.688 0.674 -2.320", "O -1.379 3.146 1.535", "H -0.178 2.335 0.238", "H 1.123 2.401 -0.776", "H 0.421 -2.350 1.835", "H 1.818 0.343 2.476", "H 3.354 -0.780 -2.401", "H 2.183 1.350 -2.788", "H 1.685 -0.593 -4.140", "H -0.537 -2.821 -0.713", "H 0.008 -2.703 -3.052", "H 1.787 -3.115 -1.488", "H 1.418 1.838 1.938", "H -1.929 1.670 1.970", "H -2.164 0.619 -3.161", "H 2.363 -1.628 0.820", "H 0.248 0.820 2.486", "H -2.060 3.735 1.171", "H -0.018 -2.623 3.312", "H -0.107 -0.234 -2.038", "H -0.976 3.642 2.266", "H -2.334 0.437 -1.613", "H -1.592 -2.153 1.996", "H -0.302 1.721 -1.269"], "saddle 4": ["N 1.988 -0.246 -0.623", "Si 0.650 -0.875 0.573", "N -0.629 -0.994 1.974", "F 1.826 -1.058 1.716", "N 0.985 1.693 1.557", "Si 1.666 1.580 3.178", "Si -0.464 2.630 1.200", "O -2.952 -0.232 -0.905", "P -1.503 -0.298 -1.499", "O -1.501 0.939 -2.445", "O -1.159 -1.603 -2.141", "O -0.506 0.013 -0.330", "O 0.520 -2.426 0.019", "O -3.208 -2.048 0.965", "O 0.689 1.242 -3.741", "O 1.354 -1.352 -3.252", "H 1.897 -0.725 -1.540", "H 2.938 -0.427 -0.284", "H -3.964 -1.972 1.570", "H -1.500 -1.441 1.636", "H 3.058 1.098 3.082", "H 0.829 0.657 3.979", "H 1.657 2.904 3.854", "H -0.540 2.882 -0.252", "H -1.640 1.873 1.688", "H -0.439 3.933 1.916", "H -0.285 -1.560 2.757", "H -0.625 1.099 -2.961", "H 1.068 0.331 -3.667", "H -0.031 -2.516 -0.783", "H -0.922 -0.097 2.372", "H 1.732 1.974 0.913", "H -3.244 -2.955 0.619", "H 0.447 -1.634 -2.991", "H -3.135 -0.930 -0.199", "H 1.311 1.820 -3.271", "H 1.701 -2.033 -3.847", "H 1.932 0.754 -0.837"], "the products' complex": ["N 1.851 -2.114 -1.301", "Si -0.065 -2.264 -1.111", "N -1.973 -2.516 -1.087", "F -0.017 -3.343 -2.340", "N -0.670 1.989 1.095", "Si -1.145 0.513 2.053", "Si 0.019 3.432 1.964", "O -0.793 1.449 -2.700", "P 0.416 0.622 -2.085", "O 1.001 1.369 -0.901", "O 1.343 0.233 -3.184", "O -0.317 -0.676 -1.491", "O 0.001 -2.763 0.438", "O -2.576 2.467 -0.944", "O 2.757 0.021 0.653", "O 2.115 -2.269 2.011", "H 2.284 -1.467 -0.622", "H 2.105 -1.761 -2.231", "H 3.653 0.349 0.486", "H -2.409 -2.290 -1.987", "H -2.017 -0.286 1.177", "H 0.111 -0.167 2.406", "H -1.859 1.009 3.247", "H -1.080 4.014 2.757", "H 1.103 2.908 2.818", "H 0.513 4.349 0.919", "H -2.424 -1.921 -0.384", "H -3.405 1.963 -0.909", "H 0.035 1.700 0.332", "H -1.487 2.285 0.509", "H -2.236 -3.482 -0.866", "H 0.810 -2.633 1.004", "H -2.840 3.378 -1.152", "H 1.789 -2.084 2.905", "H -1.446 1.819 -2.044", "H 2.151 0.583 0.105", "H 2.386 -1.393 1.648", "H 2.316 -3.020 -1.186"], "intermediate 6": ["N -1.187 1.446 0.295", "Si -0.519 -0.314 0.663", "N -2.123 -1.055 -0.114", "F -1.304 -0.322 2.148", "N 1.066 0.449 1.521", "Si 0.791 1.165 3.169", "Si 2.550 -0.605 1.479", "O 1.198 0.886 -2.764", "P 0.490 -0.375 -2.356", "O 1.104 -1.694 -2.748", "O -1.009 -0.395 -2.929", "O 0.323 -0.354 -0.793", "O 0.089 -1.984 1.015", "O 1.468 2.410 -0.512", "O 0.757 -3.439 -0.827", "O -2.441 1.786 -2.352", "H -1.756 1.492 -0.569", "H -0.421 2.114 0.121", "H 0.043 -4.046 -1.081", "H -2.257 -2.033 0.161", "H 0.543 0.072 4.125", "H 2.047 1.867 3.517", "H -0.322 2.127 3.079", "H 2.463 -1.544 2.613", "H 2.682 -1.280 0.181", "H 3.680 0.328 1.687", "H -2.978 -0.564 0.171", "H 2.155 3.089 -0.577", "H 0.368 -2.677 0.193", "H 1.330 1.240 0.885", "H -2.098 -1.043 -1.142", "H -0.248 -2.460 1.791", "H 1.461 1.925 -1.378", "H -3.389 1.699 -2.541", "H -2.174 2.624 -2.761", "H 0.898 -2.820 -1.617", "H -1.515 0.455 -2.803", "H -1.765 1.832 1.048"], "saddle 5": ["N 1.670 -0.611 -0.589", "Si 1.111 -1.030 1.053", "N -0.026 0.234 1.574", "F 2.384 -0.713 1.968", "N 0.588 -2.604 1.241", "Si 0.214 -3.779 -0.034", "Si 0.434 -3.252 2.892", "O -0.003 3.968 -0.878", "P 1.194 3.059 -0.364", "O 1.457 1.927 -1.333", "O 0.979 2.643 1.067", "O 2.441 4.050 -0.489", "O -1.046 -1.222 -1.292", "O -0.617 1.039 -2.854", "O -2.560 0.359 0.446", "O -2.204 2.507 -1.233", "H 1.068 -1.052 -1.300", "H 2.639 -0.915 -0.763", "H -0.499 1.135 -3.811", "H 0.363 1.224 1.383", "H 0.722 -5.076 0.477", "H -1.243 -3.890 -0.244", "H 0.928 -3.407 -1.271", "H 0.335 -2.088 3.803", "H -0.796 -4.073 2.939", "H 1.613 -4.077 3.232", "H -0.183 0.190 2.591", "H 1.628 0.450 -0.823", "H -3.337 0.388 1.024", "H -0.945 -0.495 -1.946", "H -0.989 0.209 1.138", "H -1.754 -0.897 -0.703", "H 0.200 1.402 -2.429", "H -2.968 2.966 -1.616", "H -0.880 3.486 -0.960", "H -2.572 1.188 -0.091", "H -1.794 1.984 -1.969", "H 2.450 4.772 0.163"], "saddle 6": ["N 0.584 1.755 -0.119", "Si 1.136 0.009 0.434", "N 1.317 0.704 2.237", "F 2.759 0.366 0.236", "N 1.090 -0.645 -1.396", "Si 2.457 -0.058 -2.450", "Si 0.804 -2.434 -1.594", "O -0.464 -2.248 2.268", "P -1.371 -1.165 1.691", "O -1.575 -0.081 2.850", "O -2.674 -1.576 1.090", "O -0.518 -0.395 0.607", "O 1.548 -1.651 1.053", "O -3.273 0.598 -0.527", "O -2.082 2.141 1.465", "O -1.157 0.839 -2.254", "H 0.074 1.741 -1.017", "H -0.104 2.138 0.547", "H -4.199 0.667 -0.804", "H 1.964 0.134 2.792", "H 3.690 -0.765 -2.067", "H 2.551 1.406 -2.315", "H 2.070 -0.419 -3.832", "H -0.275 -2.878 -0.703", "H 0.398 -2.594 -3.008", "H 2.082 -3.127 -1.355", "H 1.699 1.656 2.261", "H -1.867 0.802 2.470", "H -2.625 2.864 1.816", "H 2.442 -1.863 1.367", "H 0.434 0.727 2.765", "H -1.425 0.963 -3.176", "H -3.199 -0.245 -0.015", "H 0.222 -0.214 -1.801", "H -1.987 0.728 -1.729", "H -2.603 1.752 0.723", "H 0.730 -2.065 1.695", "H 1.347 2.434 -0.206"]}, "run_times": ["search by a learned potential (OrbMol-v2) plus a model of solvation (38 atoms): 1,115 s on 32 vCPUs (AMD EPYC).", "convergence of saddles, with the descents to their ends, by B3LYP-D4 in C-PCM water, in PySCF, 13 runs (38 atoms): 600 to 1,904 s each on 16 vCPUs (AMD EPYC, Intel Xeon).", "relaxation of the lowest candidates by B3LYP-D4 in C-PCM water, in PySCF, 12 runs (38 atoms): 102 to 1,549 s each on 16 vCPUs (AMD EPYC, Intel Xeon).", "vibrations by B3LYP-D4 in C-PCM water, in PySCF, 40 runs (38 atoms): 781 to 1,727 s each on 32 vCPUs (AMD EPYC, Intel Xeon).", "def2-TZVPD single points in PySCF, in four functionals in SMD water, and in ωB97M-V also in C-PCM and a vacuum, 22 runs (38 atoms): 1,075 to 2,329 s each on 8 vCPUs (AMD EPYC, Intel Xeon).", "search by a learned potential (OrbMol-v2) plus a model of solvation, 7 runs (15 to 38 atoms): 65 to 1,630 s each on 16 vCPUs (AMD EPYC, Intel Xeon).", "relaxed scan of a bond by B3LYP-D4 in C-PCM water, in PySCF (38 atoms): 2,177 s on 16 vCPUs (Intel Xeon).", "relaxation of the lowest candidates by B3LYP-D4 in C-PCM water, in PySCF, 5 runs (15 to 21 atoms): 169 to 338 s each on 8 vCPUs (AMD EPYC, Intel Xeon).", "vibrations by B3LYP-D4 in C-PCM water, in PySCF, 5 runs (15 to 21 atoms): 232 to 357 s each on 16 vCPUs (AMD EPYC, Intel Xeon).", "def2-TZVPD single points in PySCF, in four functionals in SMD water, and in ωB97M-V also in C-PCM and a vacuum, 7 runs (8 to 21 atoms): 84 to 501 s each on 4 vCPUs (AMD EPYC, Intel Xeon).", "search by a learned potential (OrbMol-v2) plus a model of solvation, 2 runs (8 to 10 atoms): 133 to 161 s each on 4 vCPUs (AMD EPYC).", "relaxation of the lowest candidates by B3LYP-D4 in C-PCM water, in PySCF, 2 runs (8 to 10 atoms): 53 to 66 s each on 4 vCPUs (AMD EPYC).", "vibrations by B3LYP-D4 in C-PCM water, in PySCF, 2 runs (8 to 10 atoms): 79 to 86 s each on 4 vCPUs (AMD EPYC)."]}